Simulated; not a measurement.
{"formula": "KCuZnS2", "space_group": "Cmme", "property": "spin–orbit splittings at the band edges", "method": {"name": "r²SCAN with spin–orbit coupling", "program": "dft", "known_error": "In our tests on 11 semiconductors with no atom heavier than tellurium, r²SCAN's split-off energies were typically 5% under the measured ones (in Carrier and Wei, arXiv:cond-mat/0403409), while its gaps are usually too narrow, and its spin splittings have had only one test against measurement (Sakano et al., arXiv:1205.3005)."}, "notes": ["The bands, and so the gap, were made self-consistent with spin–orbit coupling, with no atom moved.", "The crystal has an inversion, which with time reversal keeps every level twofold, so no band's spins are split.", "Coordinates of k are in the reciprocal axes of the conventional cell.", "The remaining notes are on the crystal's structure and ground state.", "r²SCAN puts Cu's and Ag's filled d levels too high, so such a compound's gap is typically 0.6 to 1.1 eV too narrow, and can close."], "structure": {"cell": {"a": 5.87, "b": 13.201, "c": 5.694}, "sites": [["K", "4g", 0, 0.25, 0.2426], ["Cu", "4c", 0, 0, 0], ["Zn", "4b", 0.25, 0, 0.5], ["S", "8m", 0, 0.1068, 0.7167]], "relaxed_in": "r²SCAN", "starting_structure": "a calculated one from the Alexandria database"}, "values": {"r²SCAN_gap_without_the_coupling_eV": 2.44, "r²SCAN_gap_with_the_coupling_eV": 2.43, "valence_top_at": "Γ", "conduction_bottom_at": "zone-boundary point k = (0, 1, 0)", "valence_spin_splitting_meV": 0, "valence_spin_splitting_coefficient_α_eV_Å": 0, "conduction_spin_splitting_meV": 0, "conduction_spin_splitting_coefficient_α_eV_Å": 0}, "ground_state": {"method": "r²SCAN", "program": "dft", "energy_above_hull_meV_per_atom": 29, "magnetic_order": "none"}, "notes_on_the_results": {"notes": ["Without the coupling, neither edge is a threefold level that lies clear of the other bands, so no split-off energy is given."]}, "run_times": {"this_property": ["r²SCAN+SOC single point with band energies (10 atoms, 48 k-points, with a search for the band edges over many further k-points): 13 s on 16 vCPUs (Intel Xeon)."]}}